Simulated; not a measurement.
{"formula": "C16H10CuN12", "space_group": "P-1", "property": "band gap", "method": {"name": "HSE06, without phonons or spin–orbit coupling", "program": "dft", "known_error": "In our tests on 44 magnetic insulators of 3d metals, HSE06 missed the measured gap, mostly an edge of absorption, by 0.7 eV on average, and was usually too wide."}, "notes": ["The least direct gap is taken within one spin.", "HSE06's band edges were sought on its k-mesh, at points where the ground state's bands lie at or near their edges, and where its own levels pointed to a narrower gap. So a place that symmetry doesn't fix is usually taken from those bands, and is only rough.", "Excitations within a partly filled d shell can absorb light far below this gap.", "Coordinates of k are in the reciprocal axes of the conventional cell.", "The remaining notes are on the crystal's structure and ground state.", "r²SCAN+rVV10 can choose the wrong magnetic order, or give one to a crystal that really has none."], "caution": "The crystal's structure or ground state is in some doubt; see the notes after the results.", "values": {"band_gap_eV": 3.53, "gap_type": "between opposite spins", "valence_top_at": "near k = (0.33, −0.5, 0)", "conduction_bottom_at": "zone-boundary point k = (0.5, 0, −0.5)", "least_direct_gap_eV": 3.54, "least_direct_gap_at": "zone-boundary point k = (−0.5, 0.5, 0.5)", "sizes_of_the_largest_moments_within_atomic_spheres_μB": {"Cu": 0.75}}, "structure": {"cell": {"a": 7.609, "b": 8.148, "c": 13.977, "alpha": 95.76, "beta": 99.96, "gamma": 104.87}, "sites": [["Cu", "2i", 0.2727, 0.2409, 0.1052], ["C", "2i", -0.0086, 0.553, 0.8927], ["C", "2i", 0.0764, 0.0577, 0.7188], ["C", "2i", 0.1533, 0.0722, 0.8874], ["C", "2i", 0.167, 0.736, 0.5496], ["C", "2i", 0.1874, 0.6419, 0.4662], ["C", "2i", 0.2091, 0.6834, 0.6405], ["C", "2i", 0.2515, 0.4977, 0.4775], ["C", "2i", 0.2712, 0.391, 0.3926], ["C", "2i", 0.2712, 0.5377, 0.644], ["C", "2i", 0.3238, 0.1848, 0.3011], ["C", "2i", 0.2886, 0.5626, 0.8851], ["C", "2i", 0.3642, 0.0358, 0.2553], ["C", "2i", 0.3754, 0.9017, 0.1036], ["C", "2i", 0.4272, 0.9145, 0.3036], ["C", "2i", 0.4374, 0.7743, 0.146], ["C", "2i", 0.4656, 0.7826, 0.2474], ["N", "2i", 0.0451, 0.0963, 0.6403], ["N", "2i", 0.1291, 0.4064, 0.0781], ["N", "2i", 0.1052, 0.9925, 0.7989], ["N", "2i", 0.1113, 0.4939, 0.8574], ["N", "2i", 0.1993, 0.1247, 0.9713], ["N", "2i", 0.2595, 0.4311, 0.3027], ["N", "2i", 0.2911, 0.3025, 0.247], ["N", "2i", 0.3097, 0.2351, 0.3938], ["N", "2i", 0.2945, 0.447, 0.5648], ["N", "2i", 0.3187, 0.1368, 0.47], ["N", "2i", 0.3407, 0.0304, 0.1567], ["N", "2i", 0.4507, 0.6141, 0.9016], ["H", "2i", 0.1137, 0.8466, 0.544], ["H", "2i", 0.1501, 0.6754, 0.3938], ["H", "2i", 0.1993, 0.0364, 0.4506], ["H", "2i", 0.1918, 0.7521, 0.7072], ["H", "2i", 0.3038, 0.4913, 0.7129], ["H", "2i", 0.3093, 0.215, 0.5302], ["H", "2i", 0.3531, 0.9022, 0.0249], ["H", "2i", 0.4474, 0.9257, 0.3828], ["H", "2i", 0.463, 0.6719, 0.0997], ["H", "2i", 0.5157, 0.6868, 0.2831]], "relaxed_in": "r²SCAN+rVV10", "starting_structure": "a measured one from the Crystallography Open Database"}, "ground_state": {"method": "r²SCAN+rVV10", "program": "dft", "energy_above_hull_meV_per_atom": 301, "band_gap_eV": 1.68, "magnetic_order": "ferromagnetic", "kind_of_order_is_decided_in_this_method": false}, "notes_on_the_results": {"notes": ["The valence top is in the majority spin, and the conduction bottom in the other.", "The remaining notes are on the crystal's structure and ground state.", "The magnetic order is undecided, since the lowest states are too close to rank with confidence."]}, "run_times": {"this_property": ["HSE06 single point with band energies (78 atoms, 12 k-points, bands at 10 k-points, spin-polarised): 1.7 min on 32 vCPUs (AMD EPYC)."]}}